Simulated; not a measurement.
{"material": "amorphous Hf₅₄Y₄₆ oxide", "nominal_atomic_percent": {"Hf": 19.49, "O": 63.9, "Y": 16.61}, "how_its_cells_were_made": "The learned potential PET-MAD-S 1.6 cooled 6 melts of about 97 atoms (starting temperature 4400 to 4500 K) at 98 to 860 K/ps, with its pressure corrected to DFT's, to 45% of their starting temperature, and then to 300 K in a few ps. VASP, in r²SCAN+rVV10 without spin, then relaxed each glass's atoms and volume at 0 K. Springs kept the hot anions from pairing. So fast a quench leaves more disorder than a real glass has, and the composition may really crystallise or unmix.", "cell": "Number 4 of 6. One cell's values scatter about the glass's.", "atoms_in_the_cell": {"Hf": 19, "O": 62, "Y": 16}, "structure": {"method": "A learned potential's quench, last relaxed in r²SCAN+rVV10 by our DFT code.", "cubic_cell_side_angstrom": 10.786, "positions_angstrom": {"Hf": [[6.1, 1.92, 1.24], [5.84, 1.71, 6.07], [4.39, 7.36, 4.67], [0.01, 9.3, 9.66], [5.8, 9.31, 2.42], [0.3, 5.73, 10.78], [8.04, 10.4, 10.64], [3.52, 4.09, 4.13], [5.83, 5.34, 2.38], [2.27, 0.52, 7.49], [7.24, 9.65, 6.64], [0.56, 1.76, 4.01], [2.21, 7.49, 7.84], [2.51, 0.1, 1.02], [3.97, 5.71, 10.06], [9.05, 1.15, 7.79], [8.85, 3.89, 5.56], [3.61, 4.22, 7.51], [9.01, 4.39, 2.22]], "O": [[6.17, 0.48, 10.36], [4.96, 5.52, 8.32], [7.73, 6.15, 2.4], [8.78, 1.82, 9.77], [7.1, 3.6, 2.22], [0.35, 7.06, 1.5], [5.68, 0.53, 2.75], [6.39, 10.72, 5.16], [7.9, 5.59, 6.1], [10.54, 4.98, 6.32], [10.28, 7.87, 4.11], [10.35, 4.7, 9.11], [8.77, 8.21, 6.48], [5.2, 5.4, 4.38], [5.29, 7.32, 2.65], [3.42, 0.12, 9.16], [1.6, 3.72, 3.65], [2.22, 1.34, 2.75], [2.23, 5.52, 8.38], [7.44, 2.51, 5.04], [3.51, 7.64, 9.56], [9.69, 2.5, 2.89], [6.31, 7.95, 5.44], [4.25, 4.08, 2.2], [0.19, 4.0, 1.13], [1.68, 9.56, 2.47], [8.98, 10.12, 8.79], [7.96, 0.95, 1.44], [10.09, 10.57, 0.46], [0.27, 1.2, 8.0], [5.58, 5.97, 0.42], [4.23, 9.17, 3.88], [8.77, 3.17, 7.49], [1.61, 9.36, 10.75], [2.54, 2.53, 7.65], [5.32, 3.08, 7.45], [9.52, 5.13, 3.97], [2.74, 6.59, 3.66], [3.55, 3.75, 9.78], [4.39, 2.45, 4.71], [4.08, 9.48, 1.12], [6.32, 8.74, 8.21], [8.96, 10.78, 6.08], [10.25, 0.02, 3.7], [4.08, 1.63, 0.76], [0.32, 7.32, 9.24], [10.47, 2.53, 5.6], [3.74, 7.56, 6.57], [9.18, 8.46, 0.03], [7.83, 6.19, 8.88], [6.29, 3.14, 10.42], [6.92, 0.78, 7.59], [8.93, 5.2, 0.36], [2.78, 4.85, 5.84], [2.32, 5.64, 0.5], [1.42, 1.58, 0.16], [7.8, 9.18, 3.07], [1.25, 9.47, 7.87], [4.08, 0.52, 6.5], [1.57, 0.4, 5.43], [6.63, 8.96, 0.52], [0.82, 7.37, 6.39]], "Y": [[10.14, 1.89, 0.66], [7.63, 6.99, 0.16], [3.58, 0.36, 4.31], [9.72, 6.49, 7.61], [4.87, 9.38, 9.79], [2.58, 7.75, 1.7], [0.8, 5.96, 4.61], [8.01, 3.98, 9.4], [0.51, 3.45, 7.63], [10.7, 9.42, 5.65], [4.77, 1.92, 9.31], [6.37, 6.71, 7.31], [2.47, 3.3, 1.07], [8.19, 7.21, 4.37], [8.08, 0.66, 3.77], [10.31, 9.03, 2.19]]}}, "density": {"method": "The volume that VASP's r²SCAN+rVV10 gave after the learned potential's quench.", "known_error": "It was 4% from the measured density (root mean square) in 45 oxide glasses and dense films.", "g_per_cm3": 7.68}, "thermal_conductivity": {"method": "Calculated by the harmonic theory of Allen and Feldman, in r²SCAN+rVV10 without spin, by our plane-wave PAW DFT code. That relaxed the cell's atoms again at its volume, to 0.003 eV/Å, and found its force constants by perturbation theory, at 500 eV and Γ. They were interpolated to 4×4×4 wavevectors, with the long-ranged forces of the Born charges. A mode's diffusivity sums its couplings to the others by the heat flux, and we gave that sum's delta function a Gaussian's standard deviation of 1.1 meV, which is four spacings of the lower half of the modes. The modes have Bose–Einstein statistics, and the structure is frozen at every temperature. Anharmonicity, the long free paths of sound waves, any electrons' heat and a film's interfaces are left out.", "known_error": "It usually reads low, and it failed its check on films. For about 55 bulk oxide glasses at room temperature, it gave a median 0.8 of the measured value, and 0.65 to 1.1 for eight in ten. About a quarter of those were measured as diffusivities, which we multiplied by our own heat capacities. For 19 oxide and nitride films the median was 0.8 too, but that range was 0.5 to 1.6, and it predicted the changes between one laboratory's films no better than assuming none. In–Zn and In–Ga–Zn oxides read 0.45 to 0.75, and no oxide of Hf or Zr could be checked. Other temperatures are nearly unchecked, and the cold values can be much lower still, as Si₃N₄'s was at 100 K.", "at_300_k_w_per_m_k": 0.879, "along_x_y_and_z_at_300_k_w_per_m_k": [0.89, 0.906, 0.842], "by_temperature_w_per_m_k": {"100 K": 0.45, "150 K": 0.619, "200 K": 0.739, "250 K": 0.822, "300 K": 0.879, "400 K": 0.948, "500 K": 0.986, "600 K": 1.01}}, "dielectric_response": {"method": "Perturbation theory in r²SCAN+rVV10 by our DFT code, on a shifted 2×2×2 mesh, with the ions' part from the harmonic modes at Γ. One soft mode can dominate that part in a cell.", "known_error": "These weren't themselves checked against measurements. In 356 oxide cells both constants were a median 2% above those of a method in VASP, whose static constant erred by about 25% against measured oxides. That one was 1.6 to 1.8 times too high for five of nine films with much La or Zr, and only 0.4 to 0.6 of the four highest measured constants, those of Nb₂O₅, SrTa₂O₆, LaLuO₃ and a bismuth borate.", "electronic_dielectric_constant": 4.25, "static_dielectric_constant": 21.9, "mean_born_charges_e": {"Hf": 4.95, "O": -2.51, "Y": 3.86}}, "notes_on_the_results": {"remarks": ["2 of the 6 melts showed Bragg peaks at first, and ended amorphous only when cooled again, faster."]}, "run_times": ["r²SCAN+rVV10 relaxation, perturbation theory with a field and Allen–Feldman sums in our DFT code (97 atoms): 619 s on 16 vCPUs (AMD EPYC)."]}